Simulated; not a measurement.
{"formula": "Sr4Bi2O", "space_group": "I4mm", "property": "Seebeck coefficient against doping and temperature", "of": {"carriers": "electrons"}, "method": {"name": "Boltzmann equation at a constant relaxation time, on HSE06's bands with spin–orbit coupling, as our own script fitted them to its levels and r²SCAN's", "program": "The DFT code and BoltzTraP2 26.3.1", "known_error": "In our tests on 16 doped crystals with gaps under 1 eV in r²SCAN, it missed 66 measured coefficients by 20 μV/K in the median, and nine in ten by under 70. Our checks add no k-points between the lines that a note describes, so a value can occasionally be off by several times what they show, above all where many bands cross near an edge, as in a supercell."}, "notes": ["Each mass is that of one parabolic band with as many electrons and the same conductivity or Seebeck coefficient. Those are of the electrons alone, and count the undoped crystal's own among them.", "The values without an axis are for grains of all orientations side by side.", "While one sign of carrier conducts, the coefficient depends on how the relaxation time changes with energy, and not on its length. The second set of values has scattering in proportion to the density of states, which in doped crystals missed measurements by more, nearly always falling short, and sometimes had the wrong sign.", "Doping only moves the Fermi level in the static crystal's bands, which is crude at 10²¹ per cm³. Phonon drag and polarons are left out, and whether the crystal can be so doped or so heated isn't calculated.", "The remaining notes are on the crystal's structure and ground state.", "Without spin–orbit coupling, the gap in r²SCAN+rVV10 of a compound of Pb, Bi or Po can be far wider than the real one, as it is in PbTe and Bi₂Te₃.", "With spin–orbit coupling a gap in r²SCAN+rVV10 is usually too narrow, so it needn't be nearer the real one than the gap without."], "caution": "Some of these results are doubtful; see the notes after them.", "structure": {"cell": {"a": 4.995, "c": 17.521}, "sites": [["Sr", "2a", 0, 0, 0], ["Sr", "2a", 0, 0, 0.3353], ["Sr", "4b", 0, 0.5, 0.1631], ["Bi", "2a", 0, 0, 0.5253], ["Bi", "2a", 0, 0, 0.8028], ["O", "2a", 0, 0, 0.1549]], "relaxed_in": "r²SCAN+rVV10", "starting_structure": "a calculated one from the Materials Project"}, "values": {"net_doping_per_cm3": [1e+18, 1e+19, 1e+20, 1e+21], "seebeck_coefficient_microvolt_per_K": {"300 K": [-327, -150, -51, null], "600 K": [-432, -243, -105, null], "900 K": [-491, -315, -159, null]}, "seebeck_coefficient_with_scattering_by_density_of_states_microvolt_per_K": {"300 K": [-270, -97, -15, null], "600 K": [-361, -172, -37, null], "900 K": [-411, -227, -66, null]}, "seebeck_coefficient_by_axis_microvolt_per_K": {"a": {"300 K": [-325, -148, -51, null], "600 K": [-430, -241, -106, null], "900 K": [-491, -314, -160, null]}, "c": {"300 K": [-342, -167, -52, null], "600 K": [-449, -258, -98, null], "900 K": [-494, -317, -147, null]}}, "conductivity_over_relaxation_time_1e18_per_ohm_m_s": {"300 K": [0.12, 1.1, 7.8, null], "600 K": [0.097, 0.93, 7.5, null], "900 K": [0.085, 0.81, 7.0, null]}, "conductivity_over_relaxation_time_by_axis_1e18_per_ohm_m_s": {"a": {"300 K": [0.16, 1.4, 10, null], "600 K": [0.13, 1.2, 9.8, null], "900 K": [0.11, 1.1, 9.2, null]}, "c": {"300 K": [0.032, 0.32, 3.1, null], "600 K": [0.031, 0.31, 2.8, null], "900 K": [0.029, 0.28, 2.5, null]}}, "undoped_seebeck_coefficient_microvolt_per_K": {"600 K": -55, "900 K": -35}, "undoped_seebeck_coefficient_with_scattering_by_density_of_states_microvolt_per_K": {"600 K": -252, "900 K": -186}, "undoped_seebeck_coefficient_by_axis_microvolt_per_K": {"a": {"600 K": -56, "900 K": -42}, "c": {"600 K": -46, "900 K": 16}}, "undoped_conductivity_over_relaxation_time_1e18_per_ohm_m_s": {"600 K": 0.00054, "900 K": 0.018}, "undoped_conductivity_over_relaxation_time_by_axis_1e18_per_ohm_m_s": {"a": {"600 K": 0.00072, "900 K": 0.023}, "c": {"600 K": 0.00017, "900 K": 0.0063}}, "undoped_carriers_of_each_sign_per_cm3": {"600 K": 3000000000000000.0, "900 K": 1.1e+17}, "fermi_level_above_the_conduction_band_bottom_eV": {"300 K": [-0.03, 0.05, 0.22, null], "600 K": [-0.13, 0.0, 0.2, null], "900 K": [-0.25, -0.07, 0.17, null]}, "conductivity_mass_in_electron_masses": {"300 K": [0.24, 0.26, 0.36, null], "600 K": [0.29, 0.3, 0.38, null], "900 K": [0.34, 0.35, 0.4, null]}, "seebeck_mass_in_electron_masses": {"300 K": [0.27, 0.28, 0.37, null], "600 K": [0.31, 0.32, 0.41, null], "900 K": [0.37, 0.38, 0.48, null]}, "highest_power_factor_over_relaxation_time_1e10_W_per_m_K2_s": {"300 K": 4.2, "600 K": 16, "900 K": 31}, "doping_at_that_power_factor_per_cm3": {"300 K": 6e+20, "600 K": 7e+20, "900 K": 8e+20}, "seebeck_coefficient_at_that_power_factor_microvolt_per_K": {"300 K": -34, "600 K": -66, "900 K": -88}, "with_a_coefficient_of_at_least_100_microvolt_per_K": {"highest_power_factor_over_relaxation_time_1e10_W_per_m_K2_s": {"300 K": 2.4, "600 K": 8.4, "900 K": 29}, "doping_at_that_power_factor_per_cm3": {"300 K": 1e+19, "600 K": 1e+20, "900 K": 5e+20}, "seebeck_coefficient_at_that_power_factor_microvolt_per_K": {"300 K": -135, "600 K": -101, "900 K": -101}}, "gap_of_these_bands_eV": 0.88}, "ground_state": {"method": "r²SCAN+rVV10", "program": "dft", "energy_above_hull_meV_per_atom": 0, "magnetic_order": "none"}, "notes_on_the_results": {"notes": ["The bands are r²SCAN's, corrected by a fit to HSE06's own levels at 64 k-points. Near the edges the fit misses a point that is left out of it by about 13 meV, on average.", "The bands have a gap of 0.88 eV, against a gap of 0.76 eV in r²SCAN with spin–orbit coupling. HSE06 was made self-consistent on a thin k-mesh, which can widen a narrow gap by about 0.05 eV.", "Within 0.3 eV of their bottom, the conduction bands have minima at the zone-boundary point k = (0, 0, 1) (one valley). Here k is in the reciprocal axes of the conventional cell. Valleys with a barrier of under 15 meV between them count as one. Where two bands cross, the interpolation can make the crossing look like a valley.", "The sums count the calculated bands' states within 1.2 eV of the band edges, with BoltzTraP2's limit on the Fermi function's argument (fd._FD_XMAX) set to 60. For the second set, our script finds the mean squared velocity at each energy in bins of 0.005 meV, on up to eight randomly shifted k-meshes.", "BoltzTraP2 interpolated the bands from 194 k-points that symmetry leaves distinct, and misses further points near the edges by about 1 meV. The crystal's lattice planes lie up to 8.8 Å apart, so each k-point near a band edge was put on a line of 12 across the zone, at right angles to those planes. As a check, the sums were repeated with lines of half as many, and with a Fourier series that is smoother from one line to the next, each time with other random shifts. That changes the given tables of Seebeck coefficients and conductivities by 4% or less, with a coefficient's size taken as at least 86 μV/K and at most 500.", "The undoped crystal's own electrons and holes change the coefficient by 10 μV/K or more up to 10¹⁸ per cm³ at 900 K, and the second set's often at heavier doping and lower temperature too. Those values hang on the gap, and on giving electrons and holes the same relaxation time.", "The undoped values hang on the gap, and the coefficient above all on the assumption that electrons and holes have the same relaxation time. At 600 K they hold only for a perfect crystal, since a real one's defects can outnumber so few carriers. At 300 K so few carriers cross the gap that they aren't given.", "A null Seebeck coefficient at one doping is where the Fermi level would lie over 0.5 eV beyond the gap, which wasn't calculated.", "The highest power factor is sought among the dopings of 10¹⁷ to 10²¹ per cm³ that give the coefficient the carriers' own sign, and leave the Fermi level within 0.5 eV of the gap. At 300, 600 and 900 K it is still rising at one of those limits. At 300, 600 and 900 K its coefficient is under 100 μV/K in size, so the carriers' own conduction of heat would leave a poor thermoelectric."]}, "run_times": {"this_property": ["r²SCAN single point, 2 runs (7 atoms): 8 s (75 k-points) and 10 s (243 k-points) on 4 vCPUs.", "r²SCAN single point with band energies, 4 runs (7 atoms, 75 k-points): from 7 s (bands at 4 k-points) to 18 s (bands at 50 k-points) on 4 vCPUs, summing to 46 s.", "r²SCAN+SOC single point with band energies, 3 runs (7 atoms, 75 k-points): from 13 s (bands at 30 k-points) to 18 s (bands at 47 k-points) on 16 vCPUs (AMD EPYC), summing to 46 s.", "r²SCAN+SOC single point with band energies, 4 runs (7 atoms, 75 k-points): from 18 s to 20 s (both of those: bands at 6 k-points) on 4 vCPUs (AMD EPYC), summing to 75 s.", "Gaussian-process model of a hybrid's correction to the bands, 4 runs: 2 to 3 s each on 4 vCPUs (AMD EPYC), summing to 9 s.", "HSE06+SOC single point with band energies, 3 runs (7 atoms, 25 k-points, light settings): from 1.7 min (bands at 18 k-points) to 1.8 min (bands at 22 k-points) on 16 vCPUs (AMD EPYC), summing to 5.3 min.", "r²SCAN+SOC single point with band energies (7 atoms, 75 k-points, bands at 99 k-points): 69 s on 16 vCPUs (Intel Xeon).", "BoltzTraP2, band interpolation and Boltzmann transport, 3 runs (7 atoms, 16 bands): from 14 s (194 irreducible k-points) to 28 s (159 irreducible k-points) on 4 vCPUs (AMD EPYC), summing to 70 s.", "BoltzTraP2, band interpolation and search for valleys (7 atoms, 16 bands, 101 irreducible k-points): 7 s on 4 vCPUs (AMD EPYC).", "Together these used 2.2 vCPU-hours."]}}